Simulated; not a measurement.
{"molecule": "W(CO)5(py)", "what": "How pentacarbonyl(pyridine)tungsten ionises, takes up an electron and breaks into ions, in the gas", "formula": "C10H5NO5W", "ligands": {"CO": "carbonyl", "py": "pyridine"}, "about": "Each species is calculated as one molecule in vacuum, in its lowest form found. Molecules are chosen to fill series, and some have never been made.", "series": ["The ions of W(CO)5L (L neutral), in the gas", "Ions by the loss of CO from W(CO)5L (L neutral), in the gas", "Ions by the loss of L from W(CO)5L (L neutral), in the gas"], "method": {"program": "PySCF 2.15.1, with density fitting. Our own code converges most of its orbitals, by direct minimisation, moves the atoms, and does some of its sums in a faster order.", "structures": "Relaxed in ωB97X-D3(BJ) and def2-TZVP (def2-SVP on C and H past 12 atoms), with core potentials beyond Kr, and with diffuse s and p functions for an anion. Differences of its forces gave the harmonic vibrations. Hirshfeld's charges and spins rest on spherical, spin-restricted Hartree–Fock atoms in their ground configurations, with fractional fillings.", "search": "A neutral's shapes, conformers and spins were searched with the learned potential OrbMol-v2, and then with DFT. Each ion was relaxed in its likely spins, first in def2-SVP, from the neutral's structure, from forms that the potential proposed and, with up to 8 atoms, from stretched and bent ones. It's the lowest form that any start reached, even if its bonds changed. Other isomers weren't searched for, and may lie lower.", "energies": "Differences of single points on those structures, with all electrons and scalar relativity (X2C), in x2c-TZVPPall with diffuse s, p and d functions (on H, x2c-TZVPall with a diffuse s). Each electronic state is the lowest found in ωB97X-D3(BJ), and the other methods start from it. Open shells are unrestricted, and so is a singlet where that was found to lower it. The main method is ωB97M-V, whose VV10 term is added after convergence, and B2GP-PLYP is a double hybrid. Each species has the spin that is lowest in ωB97M-V, unless all three other functionals put another lower. PBE0, and r²SCAN more so, tend to spread a hole or an extra electron too widely, which makes such ions too stable. An anion counts only if it holds its electron, in ωB97M-V and at its own structure, since the energy of one that doesn't depends on the basis.", "shared_terms": "Every method's value includes the same spin–orbit shift, from two-component X2C with Boettger's screening, in a split-valence basis, with 30% exact and 70% non-collinear Slater exchange, whose spin part is scaled where a transition metal's spin would otherwise change. In tests that scaling itself lowered a state by up to 0.14 eV (2% of an ionisation energy), and which states had it isn't recorded. The shift can also miss much of a degenerate level's lowering, which matters most in small radicals of heavy metals. Adiabatic values and thresholds are for 0 K, with the same unscaled zero-point energies. Vertical ones have none. An affinity is positive where the anion lies below the neutral.", "neutrals_whose_search_was_refined_in_PBE0-D3(BJ)_in_dft": ["W(CO)5(py)", "W(CO)4(py)", "CO", "W(CO)5", "pyridine"]}, "checks_against_measurements": ["On 24 measured vertical ionisation energies of transition metals' compounds (d⁰ and d¹⁰ halides and oxides, metallocenes and two carbonyls), ωB97M-V is off by a mean of 0.22 eV (2.3%), which passes the limit of 5% that was set beforehand, as do its trends. It had no case like this one, so this counts as unchecked.", "On 23 measured adiabatic ionisation energies of transition metals' compounds (small oxides, carbonyls, Cp compounds and three monofluorides), ωB97M-V is off by a mean of 0.22 eV (2.9%), which passes the limit of 5% that was set beforehand, as do its trends. It had no case like this one, so this counts as unchecked.", "On 36 measured adiabatic electron affinities of transition metals' compounds (mostly oxides and carbonyls, with only two halides), ωB97M-V is off by a mean of 0.20 eV (9.8%), which passes the limit of 12% that was set beforehand, as do its trends. It had no case like this one, so this counts as unchecked.", "On 14 measured vertical detachment energies (two thirds of them of metal halides' closed-shell anions), ωB97M-V is off by a mean of 0.13 eV (2.7%), but that is too few to judge. It gave no value for 1 more. Its mean signed error is -2.0%, and its largest is 0.22 eV. Its differences between related molecules are 17% off, and 5 of the 5 that are clearly not zero have the right sign. The other methods' mean errors are PBE0-D3(BJ) 11.1% on 14, r²SCAN-D4 15.0% on 14, B2GP-PLYP-D3(BJ) 5.4% on 14, CCSD(T) 1.2% on 14.", "On 16 measured thresholds of dissociative ionisation (of halomethanes, three hydrides and three carbonyls), ωB97M-V is off by a mean of 0.25 eV (2.1%), which passes the limit of 3% that was set beforehand, as do its trends. It had no case like this one, so this counts as unchecked.", "Vertical affinities and the other thresholds have no check of their own."], "check_of_the_search": "120 of these molecules, of up to 25 atoms, were drawn at random and calculated again from other starts, with twice the search. Of 63 main-group ones, 59 kept their ionisation energies and adiabatic affinity within 0.05 eV (about 0.5% of an ionisation energy), and in 1 a value changed by over 0.2 eV or only one search found the ion. Of 57 with a transition metal, 54 kept their ionisation energies and adiabatic affinity within 0.05 eV (about 0.5% of an ionisation energy), and in none a value changed by over 0.2 eV or only one search found the ion.", "check_in_a_second_code": "Psi4 1.11 repeated ωB97M-V's single points for 56 small molecules drawn at random, from its own first guess and with no search for the electronic state. Of 99 adiabatic ionisation energies and affinities, 88 agree within 0.02 eV (about 0.2% of an ionisation energy, or 1% of an affinity), and 9 differ by over 0.1 eV. In 8 of those Psi4's total energies are the higher, as they would be if it stopped in a higher state. The median difference is 0.3 meV. ", "doubts": ["Some of these results are doubtful; see the notes after them."], "ionisation": {"vertical_ionisation_energy": {"eV": {"ωB97M-V": 7.07, "PBE0-D3(BJ)": 7.41, "r²SCAN-D4": 7.51, "B2GP-PLYP-D3(BJ)": 7.47}, "agreement": "They agree on its sign, and span 0.44 eV (6% of ωB97M-V's).", "of_which_eV": {"spin–orbit": -0.05}}, "adiabatic_ionisation_energy": {"eV": {"ωB97M-V": 6.86, "PBE0-D3(BJ)": 7.27, "r²SCAN-D4": 7.44, "B2GP-PLYP-D3(BJ)": 7.35}, "agreement": "They agree on its sign, and span 0.58 eV (8% of ωB97M-V's).", "of_which_eV": {"zero-point": -0.02, "spin–orbit": -0.01}}, "the_ion's_relaxation_from_the_neutral's_structure_in_ωB97M-V_eV": -0.23, "the_orbital_that_is_emptied_in_ωB97M-V": {"percent_on": {"W 5d": 61, "O 2p": 19, "C 2p": 17}, "rms_radius_Å": 2.0, "without_that_electron_it_is_a": "doublet"}}, "attachment": {"vertical_electron_affinity": {"eV": {"ωB97M-V": 0.51, "PBE0-D3(BJ)": 0.67, "r²SCAN-D4": 0.82, "B2GP-PLYP-D3(BJ)": 0.45}, "agreement": "They agree on its sign, and span 0.37 eV (73% of ωB97M-V's).", "of_which_eV": {"spin–orbit": 0.0}}, "adiabatic_electron_affinity": {"eV": {"ωB97M-V": 0.81, "PBE0-D3(BJ)": 0.96, "r²SCAN-D4": 1.07, "B2GP-PLYP-D3(BJ)": 0.77}, "agreement": "They agree on its sign, and span 0.30 eV (37% of ωB97M-V's).", "of_which_eV": {"zero-point": 0.14, "spin–orbit": 0.0}}, "anion's_vertical_detachment_energy": {"eV": {"ωB97M-V": 0.93, "PBE0-D3(BJ)": 1.05, "r²SCAN-D4": 1.1, "B2GP-PLYP-D3(BJ)": 0.81}, "agreement": "They agree on its sign, and span 0.29 eV (31% of ωB97M-V's).", "of_which_eV": {"spin–orbit": 0.0}}, "the_ion's_relaxation_from_the_neutral's_structure_in_ωB97M-V_eV": -0.16, "the_extra_electron's_orbital_in_the_relaxed_anion_in_ωB97M-V": {"percent_on": {"C 2p": 70, "N 2p": 26}, "rms_radius_Å": 2.2, "without_that_electron_it_is_a": "singlet"}}, "breaking": {"a_threshold_is": "The least energy that an electron has to bring, for two parts at rest in their lowest forms. An ion can appear later than that, since no barrier or rate of breaking is calculated, and attachment happens only at the molecule's resonances, which aren't calculated either. A negative threshold means that the step gives out energy. To break a bond into neutrals or an ion pair, an electron usually has to excite the molecule first, which can take several eV more than the energy given. Only the breaks that are listed were calculated, and another, such as one within a ligand or the loss of H2 or HX, may need less.", "breaks": [{"parts": [{"species": "W(CO)4(py)", "name": "tetracarbonyl(pyridine)tungsten", "spins": {"W(CO)4(py)": "singlet", "W(CO)4(py)⁺": "doublet", "W(CO)4(py)⁻": "doublet"}, "in_ωB97M-V_eV": {"adiabatic ionisation energy": 6.74, "adiabatic electron affinity": 1.5}}, {"species": "CO", "name": "carbon monoxide", "spins": {"CO": "singlet", "CO⁺": "doublet"}, "in_ωB97M-V_eV": {"adiabatic ionisation energy": 14.21}, "notes": ["No form of CO⁻ was found that holds its electron and lies less than 1 eV above CO, in ωB97X-D3(BJ) and without zero-point energy."]}], "thresholds": [{"bond dissociation energy at 0 K": "W(CO)5(py) → W(CO)4(py) + CO", "eV": {"ωB97M-V": 1.71, "PBE0-D3(BJ)": 1.9, "r²SCAN-D4": 1.96, "B2GP-PLYP-D3(BJ)": 1.88}, "agreement": "They agree on its sign, and span 0.25 eV (15% of ωB97M-V's).", "of_which_eV": {"zero-point": -0.08, "spin–orbit": -0.01}}, {"dissociative ionisation": "e⁻ + W(CO)5(py) → W(CO)4(py)⁺ + CO + 2 e⁻", "eV": {"ωB97M-V": 8.45, "PBE0-D3(BJ)": 8.97, "r²SCAN-D4": 9.15, "B2GP-PLYP-D3(BJ)": 9.06}, "agreement": "They agree on its sign, and span 0.70 eV (8% of ωB97M-V's).", "of_which_eV": {"zero-point": -0.1, "spin–orbit": -0.02}, "dissociation_energy_of_W(CO)5(py)⁺_into_these_in_ωB97M-V_eV": 1.59}, {"dissociative ionisation": "e⁻ + W(CO)5(py) → W(CO)4(py) + CO⁺ + 2 e⁻", "eV": {"ωB97M-V": 15.92, "PBE0-D3(BJ)": 15.88, "r²SCAN-D4": 15.79, "B2GP-PLYP-D3(BJ)": 15.91}, "agreement": "They agree on its sign, and span 0.13 eV (1% of ωB97M-V's).", "of_which_eV": {"zero-point": -0.08, "spin–orbit": -0.01}, "dissociation_energy_of_W(CO)5(py)⁺_into_these_in_ωB97M-V_eV": 9.06}, {"dissociative attachment": "e⁻ + W(CO)5(py) → W(CO)4(py)⁻ + CO", "eV": {"ωB97M-V": 0.2, "PBE0-D3(BJ)": 0.21, "r²SCAN-D4": 0.14, "B2GP-PLYP-D3(BJ)": 0.4}, "agreement": "They agree on its sign, and span 0.26 eV (130% of ωB97M-V's).", "of_which_eV": {"zero-point": -0.19, "spin–orbit": -0.01}, "dissociation_energy_of_W(CO)5(py)⁻_into_these_in_ωB97M-V_eV": 1.02}, {"ion pair": "e⁻ + W(CO)5(py) → W(CO)4(py)⁻ + CO⁺ + e⁻", "eV": {"ωB97M-V": 14.42, "PBE0-D3(BJ)": 14.19, "r²SCAN-D4": 13.97, "B2GP-PLYP-D3(BJ)": 14.42}, "agreement": "They agree on its sign, and span 0.45 eV (3% of ωB97M-V's).", "of_which_eV": {"zero-point": -0.18, "spin–orbit": -0.01}}]}, {"parts": [{"species": "W(CO)5", "name": "pentacarbonyltungsten", "spins": {"W(CO)5": "singlet", "W(CO)5⁺": "doublet", "W(CO)5⁻": "doublet"}, "in_ωB97M-V_eV": {"adiabatic ionisation energy": 7.9, "adiabatic electron affinity": 2.07}}, {"species": "pyridine", "name": "pyridine", "spins": {"pyridine": "singlet", "pyridine⁺": "doublet"}, "in_ωB97M-V_eV": {"adiabatic ionisation energy": 9.12}, "notes": ["No form of pyridine⁻ was found that holds its electron and lies less than 1 eV above pyridine, in ωB97X-D3(BJ) and without zero-point energy."]}], "thresholds": [{"bond dissociation energy at 0 K": "W(CO)5(py) → W(CO)5 + pyridine", "eV": {"ωB97M-V": 1.6, "PBE0-D3(BJ)": 1.66, "r²SCAN-D4": 1.7, "B2GP-PLYP-D3(BJ)": 1.84}, "agreement": "They agree on its sign, and span 0.24 eV (15% of ωB97M-V's).", "of_which_eV": {"zero-point": -0.06, "spin–orbit": -0.01}}, {"dissociative ionisation": "e⁻ + W(CO)5(py) → W(CO)5⁺ + pyridine + 2 e⁻", "eV": {"ωB97M-V": 9.5, "PBE0-D3(BJ)": 10.01, "r²SCAN-D4": 10.22, "B2GP-PLYP-D3(BJ)": 10.24}, "agreement": "They agree on its sign, and span 0.74 eV (8% of ωB97M-V's).", "of_which_eV": {"zero-point": -0.09, "spin–orbit": -0.05}, "dissociation_energy_of_W(CO)5(py)⁺_into_these_in_ωB97M-V_eV": 2.64}, {"dissociative ionisation": "e⁻ + W(CO)5(py) → W(CO)5 + pyridine⁺ + 2 e⁻", "eV": {"ωB97M-V": 10.72, "PBE0-D3(BJ)": 10.6, "r²SCAN-D4": 10.51, "B2GP-PLYP-D3(BJ)": 10.97}, "agreement": "They agree on its sign, and span 0.46 eV (4% of ωB97M-V's).", "of_which_eV": {"zero-point": -0.11, "spin–orbit": -0.01}, "dissociation_energy_of_W(CO)5(py)⁺_into_these_in_ωB97M-V_eV": 3.86}, {"dissociative attachment": "e⁻ + W(CO)5(py) → W(CO)5⁻ + pyridine", "eV": {"ωB97M-V": -0.47, "PBE0-D3(BJ)": -0.6, "r²SCAN-D4": -0.69, "B2GP-PLYP-D3(BJ)": -0.31}, "agreement": "They agree on its sign, and span 0.38 eV (81% of ωB97M-V's).", "of_which_eV": {"zero-point": -0.09, "spin–orbit": 0.0}, "dissociation_energy_of_W(CO)5(py)⁻_into_these_in_ωB97M-V_eV": 0.34}, {"ion pair": "e⁻ + W(CO)5(py) → W(CO)5⁻ + pyridine⁺ + e⁻", "eV": {"ωB97M-V": 8.65, "PBE0-D3(BJ)": 8.34, "r²SCAN-D4": 8.13, "B2GP-PLYP-D3(BJ)": 8.81}, "agreement": "They agree on its sign, and span 0.68 eV (8% of ωB97M-V's).", "of_which_eV": {"zero-point": -0.15, "spin–orbit": 0.0}}]}], "notes": ["In ωB97M-V the lowest dissociative ionisation here is e⁻ + W(CO)5(py) → W(CO)4(py)⁺ + CO + 2 e⁻, at 8.45 eV. It's the lowest in the other methods too.", "In ωB97M-V the lowest dissociative attachment here is e⁻ + W(CO)5(py) → W(CO)5⁻ + pyridine, at -0.47 eV. It's the lowest in the other methods too."]}, "structures": [{"species": "W(CO)5(py)", "spin": "singlet", "in_ωB97X-D3(BJ)": {"parts": [{"part": "W", "count": 1, "Hirshfeld_charge_e": 0.02}, {"part": "CO", "count": 1, "distances_Å": {"W–C": 1.989}, "Hirshfeld_charge_e": -0.12}, {"part": "CO", "count": 4, "distances_Å": {"W–C": 2.056}, "Hirshfeld_charge_e": -0.04}, {"part": "py", "count": 1, "distances_Å": {"W–N": 2.296}, "Hirshfeld_charge_e": 0.26}], "angles_degrees": {"C–W–C": [89, 90, 178], "C–W–N": [91, 180]}, "zero_point_energy_eV": 3.631, "atoms_Å": "W 0.000 0.000 0.000; C 1.804 0.186 -0.818; O 2.849 0.294 -1.293; C -0.711 -0.700 -1.797; O -1.077 -1.091 -2.810; C 0.764 0.705 1.773; O 1.220 1.105 2.746; C 0.490 -1.916 0.560; O 0.794 -2.982 0.851; C -0.427 1.922 -0.590; O -0.628 2.998 -0.930; C -2.596 0.762 1.709; C -3.851 0.675 2.301; C -4.613 -0.475 2.098; C -4.081 -1.491 1.306; C -2.817 -1.319 0.752; N -2.081 -0.214 0.946; H -1.970 1.646 1.845; H -4.218 1.502 2.912; H -5.604 -0.576 2.549; H -4.634 -2.413 1.113; H -2.367 -2.092 0.127"}}, {"species": "W(CO)5(py)⁺", "spin": "doublet", "⟨S²⟩_in_ωB97M-V": 0.75, "spins_relaxed": ["doublet", "quartet"], "starts_relaxed": {"by the learned potential": 28, "by DFT": 3}, "in_ωB97X-D3(BJ)": {"parts": [{"part": "W", "count": 1, "Hirshfeld_charge_e": 0.17, "Hirshfeld_spin": 0.62}, {"part": "CO", "count": 4, "distances_Å": {"W–C": 2.096}, "Hirshfeld_charge_e": 0.09, "Hirshfeld_spin": 0.05}, {"part": "CO", "count": 1, "distances_Å": {"W–C": 2.064}, "Hirshfeld_charge_e": 0.07, "Hirshfeld_spin": 0.14}, {"part": "py", "count": 1, "distances_Å": {"W–N": 2.235}, "Hirshfeld_charge_e": 0.39, "Hirshfeld_spin": 0.05}], "angles_degrees": {"C–W–C": [85, 89, 90, 95, 179], "C–W–N": [91, 180]}, "zero_point_energy_eV": 3.616, "atoms_Å": "W 0.000 0.000 0.000; C -0.651 0.343 1.962; O -0.973 0.532 3.032; C 1.431 -1.296 0.730; O 2.216 -2.010 1.134; C -1.270 -1.632 -0.338; O -1.935 -2.529 -0.533; C 0.682 -0.365 -1.948; O 1.054 -0.589 -2.995; C 1.301 1.606 0.348; O 2.010 2.464 0.560; C -1.810 2.573 -0.165; C -2.768 3.469 -0.618; C -3.504 3.148 -1.759; C -3.247 1.937 -2.402; C -2.271 1.097 -1.885; N -1.556 1.401 -0.782; H -1.219 2.797 0.724; H -2.931 4.404 -0.078; H -4.267 3.832 -2.141; H -3.795 1.639 -3.298; H -2.048 0.144 -2.366"}}, {"species": "W(CO)5(py)⁻", "spin": "doublet", "⟨S²⟩_in_ωB97M-V": 0.77, "spins_relaxed": ["doublet", "quartet"], "starts_relaxed": {"by the learned potential": 22, "by DFT": 3}, "in_ωB97X-D3(BJ)": {"parts": [{"part": "W", "count": 1, "Hirshfeld_charge_e": 0.06, "Hirshfeld_spin": 0.0}, {"part": "CO", "count": 1, "distances_Å": {"W–C": 1.979}, "Hirshfeld_charge_e": -0.23, "Hirshfeld_spin": 0.02}, {"part": "CO", "count": 4, "distances_Å": {"W–C": 2.054}, "Hirshfeld_charge_e": -0.07, "Hirshfeld_spin": 0.01}, {"part": "py", "count": 1, "distances_Å": {"W–N": 2.223}, "Hirshfeld_charge_e": -0.54, "Hirshfeld_spin": 0.96}], "angles_degrees": {"C–W–C": [88, 89, 90, 177], "C–W–N": [91, 92, 180]}, "zero_point_energy_eV": 3.492, "atoms_Å": "W 0.000 0.000 0.000; C -1.087 1.179 -1.160; O -1.729 1.873 -1.845; C -1.547 -1.352 -0.027; O -2.458 -2.052 -0.084; C 0.788 -0.853 -1.694; O 1.187 -1.277 -2.686; C 1.482 1.421 -0.042; O 2.266 2.259 -0.121; C -0.843 0.919 1.632; O -1.360 1.478 2.494; C 1.336 -2.691 1.074; C 2.076 -3.538 1.859; C 2.790 -3.049 2.994; C 2.671 -1.647 3.232; C 1.914 -0.855 2.406; N 1.218 -1.327 1.303; H 0.791 -3.072 0.206; H 2.104 -4.601 1.593; H 3.386 -3.702 3.635; H 3.183 -1.175 4.078; H 1.827 0.219 2.594"}}], "notes_on_the_results": {"doubts": ["ωB97M-V lies 0.52 eV outside the other functionals' range for e⁻ + W(CO)5(py) → W(CO)4(py)⁺ + CO + 2 e⁻ (and over 0.3 eV for the vertical ionisation energy, the adiabatic ionisation energy and 1 more threshold), so the main value is unsure. In smaller compounds of transition metals where it did so, CCSD(T) usually lay towards the others."]}, "run_times": ["ωB97X-D3(BJ) relaxations of a neutral species, with its vibrations, and its single points in four functionals and with spin–orbit coupling, and its ions at that structure, its Hartree–Fock orbitals and its dipole in small fields, in PySCF (22 atoms): 3,697 s on 32 vCPUs (AMD EPYC).", "search over the ions' shapes, conformers and spins, with the learned potential OrbMol-v2, 4 runs (11 to 22 atoms): 30 to 279 s each on 4 vCPUs (AMD EPYC).", "ωB97X-D3(BJ) relaxations of a cation, with its vibrations, and its single points in four functionals and with spin–orbit coupling, in PySCF (22 atoms): 7,062 s on 32 vCPUs (Intel Xeon).", "ωB97X-D3(BJ) relaxations of an anion, with its vibrations, and its single points in four functionals and with spin–orbit coupling, in PySCF (22 atoms): 4,186 s on 32 vCPUs (AMD EPYC).", "ωB97X-D3(BJ) relaxations of a neutral species, with its vibrations, and its single points in four functionals and with spin–orbit coupling, and its ions at that structure, its Hartree–Fock orbitals and its dipole in small fields, in PySCF, 2 runs (11 to 20 atoms): 2,077 to 2,628 s each on 16 vCPUs (AMD EPYC).", "ωB97X-D3(BJ) relaxations of a cation, with its vibrations, and its single points in four functionals and with spin–orbit coupling, in PySCF, 2 runs (11 to 20 atoms): 1,830 to 4,220 s each on 16 vCPUs (AMD EPYC, Intel Xeon).", "ωB97X-D3(BJ) relaxations of an anion, with its vibrations, and its single points in four functionals and with spin–orbit coupling, in PySCF, 2 runs (11 to 20 atoms): 1,757 to 4,826 s each on 16 vCPUs (AMD EPYC).", "ωB97X-D3(BJ) relaxations of a neutral species, with its vibrations, and its single points in four functionals and with spin–orbit coupling, and its ions at that structure, its Hartree–Fock orbitals and its dipole in small fields, in PySCF, 2 runs (2 to 11 atoms): 21 to 590 s each on 4 vCPUs (AMD EPYC).", "ωB97X-D3(BJ) relaxations of a cation, with its vibrations, and its single points in four functionals and with spin–orbit coupling, in PySCF, 2 runs (2 to 11 atoms): 26 to 1,861 s each on 4 vCPUs (AMD EPYC, Intel Xeon).", "ωB97X-D3(BJ) relaxations of an anion, in PySCF, 2 runs (2 to 11 atoms): 14 to 216 s each on 4 vCPUs (AMD EPYC)."]}